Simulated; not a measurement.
{"formula": "Sr2NiNbO6", "space_group": "I4/m", "property": "plasma frequency and Fermi velocity", "method": {"name": "r²SCAN+U (U = 2.4 eV on Ni)", "program": "The DFT code and BoltzTraP2 26.3.1", "known_error": "In our tests on 28 metals, its plasma frequencies missed the measured ones by 13% in the median and were mostly too high, most of all in the magnets Fe and FeSn, at 1.7 and 2.6 times the measured."}, "notes": ["BoltzTraP2 interpolated the bands from 242 irreducible k-points. The sums over the Fermi surface are at 300 K, without spin–orbit coupling. The plasma frequency is Drude's, unscreened. All electrons are taken to have one mean free path λ, which isn't calculated. Correlations that make electrons heavier are left out.", "These figures depend on the U, and this method can leave a real Mott insulator metallic.", "These are the figures of the magnetic order that is given, and can change much with that order.", "The remaining notes are on the crystal's structure and ground state.", "r²SCAN+U can choose the wrong magnetic order, or give one to a crystal that really has none."], "caution": "The crystal's structure or ground state is in some doubt; see the notes after the results.", "values": {"plasma_frequency_eV": 1.7, "rms_fermi_velocity_1e5_m_per_s": 3.8, "resistivity_times_mean_free_path_1e-16_ohm_m2": 69.8, "lowest_plasma_frequency_eV": 1.56, "highest_plasma_frequency_eV": 1.76, "resistivity_times_mean_free_path_along_best_axis_1e-16_ohm_m2": 64.8, "resistivity_times_mean_free_path_along_worst_axis_1e-16_ohm_m2": 72.6, "spin_polarisation_of_current_percent": 100}, "structure": {"cell": {"a": 5.453, "c": 8.112}, "sites": [["Sr", "4d", 0, 0.5, 0.25], ["Ni", "2a", 0, 0, 0], ["Nb", "2b", 0, 0, 0.5], ["O", "4e", 0, 0, 0.2571], ["O", "8h", 0.2145, 0.2768, 0]], "relaxed_in": "r²SCAN+U (U = 2.4 eV on Ni)", "starting_structure": "a calculated one, made by putting other elements into a structure from the Materials Project or the Crystallography Open Database and relaxing it with the learned potential PET-OMat"}, "ground_state": {"method": "r²SCAN+U", "program": "dft", "energy_above_hull_meV_per_atom": 8, "magnetic_order": "ferromagnetic", "kind_of_order_is_decided_in_this_method": false}, "notes_on_the_results": {"notes": ["The plasma frequency is 1.76 eV in the ab plane and 1.56 along c, with a root mean square of 1.70.", "The resistivity times λ is 72.6 × 10⁻¹⁶ Ω m² in the ab plane and 64.8 along c, with a harmonic mean of 69.8.", "The mean plasma frequency is 1.70 eV for the majority spin and 0.00 eV for the minority spin, which add in squares. In these sums the two spins have 0.09 and 0.00 states per eV and atom. With one relaxation time, the current's spin polarisation is 100%, in favour of the majority spin.", "The remaining notes are on the crystal's structure and ground state.", "The magnetic order is undecided, since the lowest states are too close to rank with confidence.", "The Ni ions lie on a symmetry axis and, by a rough count from the net moment, may have their d level partly filled, and no run started from a Jahn–Teller distortion that alternates from ion to ion. So r²SCAN+U could have missed a gap that needs such a distortion, or an order of the orbitals or charges.", "The crystal comes out as a metal with its U, which suits insulators: a U favours moments, and an order of charges or orbitals that would open a gap can be missed."]}, "run_times": {"this_property": ["r²SCAN+U single point with band energies, 3 runs (10 atoms, 1,024 k-points, spin-polarised): from 24 s (bands at 320 k-points) to 31 s (bands at 242 k-points) on 16 vCPUs (AMD EPYC), summing to 82 s.", "BoltzTraP2, band interpolation and Boltzmann transport, 2 runs (10 atoms, 2 bands): 4 s (87 irreducible k-points) and 4 s (242 irreducible k-points) on 4 vCPUs (AMD EPYC).", "Together these used 22 vCPU-minutes."]}}